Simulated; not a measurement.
{"formula": "BaMg4Sn3", "space_group": "P4/mmm", "property": "relaxed structure and formation energy", "method": {"name": "r²SCAN", "program": "dft", "known_error": "On alloys and other crystals with few anions or none in our tests, it missed measured formation enthalpies by 0.05 eV per atom and volumes by 1.5% on average. Its competing phases and elements may have used any of our builds. Put on one zero, their energies agreed within 0.13 meV per atom in nine of ten, but about one magnetic run in fifty ended in another state."}, "notes": ["A learned potential took the relaxation's first steps, and DFT finished it. No distortion of lower symmetry was looked for, except any that an order of spins or orbitals brings, so the crystal may be unstable against one.", "The values with spin–orbit coupling rest on a further run, with no atom moved. All the others leave it out.", "The hull is built from a list of measured and predicted phases of these elements, in the same method. Most of those were relaxed by a learned potential and then loosely by DFT, which in a few left the potential's cell as it was.", "The states at the Fermi level are averaged over about 0.1 eV.", "A label such as Sn1 counts that element's sites, in the structure's order.", "The formation energy is relative to bcc Ba, hcp Mg and grey Sn.", "Our list of phases has no other structure of this formula, so none was compared.", "r²SCAN puts grey tin, the reference for Sn, about 0.1 eV per atom too far below white tin, the metal (against the real difference in Mehl et al., arXiv:2010.07168). So a metal's formation energy can be about 0.1 eV too high for each Sn atom, as our fit to measured intermetallics also finds, with a wide scatter. That changes its energy above the hull only where elemental Sn is a competing phase."], "values": {"formation_energy_eV_per_atom": -0.464, "energy_above_hull_meV_per_atom": 0, "cohesive_energy_eV_per_atom": 2.8, "band_gap_eV": 0.0, "states_at_fermi_level_per_eV_per_atom": 0.1, "unenhanced_sommerfeld_coefficient_mJ_per_K2_per_mol_of_atoms": 0.23, "density_g_per_cm3": 4.37, "volume_Å3_per_atom": 28.04, "magnetic_order": "none", "formation_energy_with_spin_orbit_eV_per_atom": -0.466, "band_gap_with_spin_orbit_eV": 0.0, "states_at_fermi_level_with_spin_orbit_per_eV_per_atom": 0.1, "dimensions_of_bonding": 3, "is_polar": false, "nearest_neighbours_Å": {"Sn–Sn": 2.88, "Mg–Sn": 2.91, "Ba–Sn": 3.75}, "neighbours": {"Ba": "8 Sn at 3.75 Å and 8 Mg at 3.88 Å", "Mg": "4 Sn (2 at 2.91 and 2 at 2.97 Å), 5 Mg (1 at 3.35 and 4 at 3.46 Å) and 2 Ba at 3.88 Å", "Sn1": "8 Mg at 2.97 Å [cube]", "Sn2": "1 Sn at 2.88 Å, 4 Mg at 2.91 Å and 4 Ba at 3.75 Å"}, "lowest_mixture_of_other_formulas": [{"formula": "BaMg2Sn2", "space_group": "P4/nmm", "share_of_atoms": 0.625, "formation_energy_eV_per_atom": -0.578, "structure_is_from": "the Materials Project"}, {"formula": "Mg2Sn", "space_group": "Fm-3m", "share_of_atoms": 0.375, "formation_energy_eV_per_atom": -0.26, "structure_is_from": "the Materials Project"}], "energy_above_that_mixture_meV_per_atom": -5}, "structure": {"cell": {"a": 4.895, "c": 9.361}, "sites": [["Ba", "1a", 0, 0, 0], ["Mg", "4i", 0, 0.5, 0.3212], ["Sn", "1b", 0, 0, 0.5], ["Sn", "2h", 0.5, 0.5, 0.1541]], "relaxed_in": "r²SCAN", "before_relaxation": {"source": "a calculated one from the Alexandria database", "space_group": "P4/mmm", "cell": {"a": 4.931, "c": 9.377}, "sites": [["Ba", "1a", 0, 0, 0], ["Mg", "4i", 0, 0.5, 0.3212], ["Sn", "1b", 0, 0, 0.5], ["Sn", "2h", 0.5, 0.5, 0.1544]]}}, "notes_on_the_results": {"notes": ["The relaxed crystal is itself among the listed phases, one built by analogy with a form of BaMg₄Ge₃.", "No moments survive from a start with parallel spins.", "It has no gap, as the valence and conduction bands overlap, by at least 0.39 eV.", "With spin–orbit coupling it has no gap, as the valence and conduction bands overlap by at least 0.34 eV. Without it there is none, as they overlap by at least 0.39 eV. The two overlaps come from different k-points, so a change in them needn't all be the coupling's."]}, "run_times": {"relaxation_and_ground_state": ["The learned potential PET-MAD, first guess at the structure, which DFT may not use (8 atoms): 15 s on 4 vCPUs (AMD EPYC).", "r²SCAN single point, 4 runs (8 atoms): from 5 s (150 k-points, light settings) to 11 s (150 k-points, spin-polarised, light settings) on 4 vCPUs (AMD EPYC), summing to 33 s.", "r²SCAN relaxation (8 atoms, 192 k-points, 5 steps): 17 s on 4 vCPUs (AMD EPYC).", "r²SCAN single point with band energies, 2 runs (8 atoms, 192 k-points): 8 s (bands at 123 k-points) and 9 s (bands at 326 k-points) on 16 vCPUs (AMD EPYC).", "r²SCAN single point with band energies, 2 runs (8 atoms, 192 k-points): 9 s (bands at 7 k-points) and 13 s (bands at 20 k-points) on 4 vCPUs (AMD EPYC).", "r²SCAN single point with density of states (8 atoms, 108 k-points, 864-point k-mesh for the density of states): 14 s on 4 vCPUs (AMD EPYC).", "r²SCAN+SOC single point with density of states (8 atoms, 108 k-points, 864-point k-mesh for the density of states): 21 s on 16 vCPUs (AMD EPYC).", "r²SCAN+SOC single point with band energies (8 atoms, 108 k-points, bands at 10 k-points): 9 s on 16 vCPUs (AMD EPYC).", "Together these used 19 vCPU-minutes."]}}